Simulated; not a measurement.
{"material": "amorphous SiO₂/largely crystalline HfO₂ with an oxide layer of 50% Lu and 50% P", "family": "dipole layers between amorphous silica and largely crystalline hafnia", "design": {"dopant": "P", "codopant": "Lu", "share": 50}, "added_cations_1e14_per_cm2": {"Lu": 3.63, "P": 3.63}, "method": "Learned potentials made this structure. NEP89 quenched the two films, and PET-MAD relaxed them, and then, with every mass set to 25 u, melted the middle of the stack at 5000 K, held it at 3200 K for 4.5 ps, cooled it to 1400 K in 9 ps and then to 100 K, and relaxed it. r²SCAN at 500 eV (PAW, Γ point, dipole correction) then relaxed it for up to 12 steps, towards 0.12 eV/Å. Atoms tagged 0 stayed where the potentials put them, and those tagged 2 moved as one body. The undoped stacks' and crystalline oxides' values were calculated beforehand in the DFT code, with the same PAW files. A threshold shift is the vacuum step of a blank, which is the same stack with a layer of HfO₂, less this stack's. In trials with P alone, no chain of bonds joined the silica to the hafnia in 3 of 16 cells. The shift of such a cell is that of two separate faces with the oxide between them, and not of a bonded gate stack.", "check_against_measurements": "This method missed its check: for six elements, differences between mean shifts were 0.32 V off, where 0.25 was allowed and predicting no change gives 0.44. That supports a large change's direction, and not its size. The other quantities are unchecked. No measured shift was compared for Lu. No measured shift was compared for P.", "limits": "There is no silicon channel, gate metal or fixed charge, and the layer was put at the interface by hand. The potentials have no explicit long-range electrostatics. PET-MAD's energies favour large dipoles more than r²SCAN's do, so it probably exaggerates differences between layers. The slab's free faces can set its gap. The melt's height is fixed by an assumed volume for each oxide, which the added thickness mostly repeats.", "note": "This is one small glass. Its step scatters from glass to glass by 0.6 to 1.2 V, depending on the layer, so only the mean of many is a prediction. A state's shares are as the DFT code divides it among the atoms, and another division would give other shares.", "zero_of_the_shifts": "The blank only adds HfO₂ to HfO₂, which should shift nothing, yet its vacuum step lies 0.26 ± 0.05 V from that of the stack with no layer, for an unknown cause. So the zero of these shifts is unsure by about that much, and those from the blank were mostly more negative than the measured ones.", "threshold_shift_of_all_cells_V": {"mean": -0.295, "standard_error": 0.094, "cells": 126, "mean_from_the_stack_with_no_layer": -0.034}, "r2SCAN": {"vacuum_step_hafnia_less_silica_eV": -1.35, "slab_gap_eV": 4.044, "highest_filled_state_shares": {"Si": 0.01, "O": 0.93, "Hf": 0.04, "P": 0.0, "Lu": 0.02}, "lowest_empty_state_shares": {"Si": 0.0, "O": 0.39, "Hf": 0.6, "P": 0.0, "Lu": 0.01}, "threshold_shift_V": -0.482, "largest_force_left_eV_per_angstrom": 0.097, "dopants": {"Lu": {"effective_coordination_number": 4.58, "oxygen_bond_angstrom": 2.174, "share_of_its_oxygens_on_Si": 0.15, "share_of_its_oxygens_on_Hf": 0.5}, "P": {"effective_coordination_number": 3.92, "oxygen_bond_angstrom": 1.542, "share_of_its_oxygens_on_Si": 0.12, "share_of_its_oxygens_on_Hf": 0.44}}, "Si_O_Si_bridges": 44, "oxygens_on_one_Si": 8, "O_O_bonds": 0}, "structure_from_the_learned_potentials": {"cell_angstrom": [10.5, 10.5, 30.0], "elements": "Si O O O O Si O Si O O O O O O O O Si O O O O Si Si O Si Si Si Si O O O O O O O O O Si O O O Si Si O O O Si O Si Si Si Si O O Si O O O O O O O Si Si O O Si Si O Si O O Hf O O O Hf O O Hf O Hf Hf Hf O O O Hf Hf Hf O O O O O O O O O O O Hf O Hf Hf O O O Hf Hf O Hf O Hf O O O O O Hf Hf O O O O O Hf O O O O Hf Hf O Hf O O O O O O O Hf Hf O P O O P P O O O O O O O O Lu O O O O O Lu Lu Lu P", "tags": "111110011001101000000000011101110111111111001001100110110110101100000001212111111121211212121212122122221121111111212222212221112212211122221222111111111111111111111111", "positions_angstrom": [[1.636, 9.427, 11.506], [5.673, 6.132, 12.103], [1.248, 7.478, 19.644], [2.112, 7.907, 11.278], [4.111, 0.144, 10.449], [8.188, 0.898, 6.919], [1.486, 5.811, 5.27], [4.147, 0.296, 12.065], [2.544, 5.266, 12.064], [5.612, 6.841, 7.267], [10.018, 4.666, 8.53], [8.874, 3.29, 10.926], [1.553, 3.717, 14.008], [2.063, 1.444, 7.89], [8.808, 9.21, 10.44], [3.98, 1.221, 5.942], [5.26, 0.381, 6.512], [0.76, 6.857, 7.586], [5.217, 0.581, 8.113], [10.128, 4.132, 6.023], [8.543, 2.496, 7.246], [6.962, 6.324, 8.065], [1.515, 7.2, 6.18], [6.756, 0.891, 6.107], [4.861, 9.972, 9.221], [2.51, 6.389, 10.895], [10.174, 2.348, 10.836], [6.661, 9.944, 13.752], [9.312, 0.175, 5.945], [3.967, 6.413, 10.179], [8.085, 5.034, 12.694], [4.841, 4.0, 10.819], [3.102, 7.544, 6.393], [0.184, 9.33, 12.329], [5.412, 10.021, 12.688], [2.692, 10.184, 12.485], [6.261, 9.392, 9.826], [1.277, 4.339, 12.554], [1.409, 10.28, 10.135], [10.494, 1.828, 9.33], [6.42, 5.666, 9.474], [5.09, 3.189, 12.205], [1.259, 4.335, 5.984], [4.125, 8.691, 8.528], [1.435, 5.803, 9.863], [7.865, 5.227, 7.2], [2.407, 1.551, 6.26], [9.693, 1.0, 11.596], [9.303, 5.728, 13.561], [0.943, 5.465, 8.407], [9.067, 4.085, 7.279], [7.737, 9.162, 9.22], [6.64, 2.793, 12.187], [0.387, 9.993, 7.809], [9.241, 9.984, 11.778], [0.078, 5.408, 12.568], [1.448, 0.438, 5.564], [6.677, 0.834, 14.56], [4.177, 1.885, 12.412], [7.754, 7.709, 8.498], [0.947, 3.101, 11.503], [8.077, 10.421, 8.264], [8.102, 3.468, 12.35], [5.265, 5.555, 10.599], [0.643, 8.482, 5.627], [5.111, 9.277, 6.188], [0.287, 9.986, 6.186], [4.492, 8.036, 7.071], [2.027, 2.975, 5.526], [0.948, 0.635, 8.811], [1.867, 4.512, 7.487], [8.785, 2.704, 13.595], [8.454, 9.734, 23.191], [6.276, 8.028, 19.223], [4.573, 9.727, 24.677], [6.495, 1.171, 19.528], [10.142, 1.17, 20.67], [5.83, 9.765, 20.967], [8.581, 2.676, 20.975], [1.915, 6.101, 18.376], [9.165, 7.29, 13.758], [0.119, 1.004, 17.091], [0.619, 0.973, 24.288], [7.243, 9.792, 19.629], [7.338, 0.985, 22.908], [6.003, 5.847, 20.565], [9.61, 4.981, 14.962], [5.87, 0.98, 24.302], [7.474, 6.328, 19.363], [3.211, 6.218, 23.197], [3.778, 2.705, 21.06], [1.764, 9.72, 24.716], [3.362, 6.16, 21.038], [4.573, 6.222, 24.679], [8.857, 6.284, 20.936], [1.765, 6.218, 24.716], [1.44, 5.499, 16.605], [7.018, 6.234, 24.73], [1.768, 2.719, 24.715], [0.543, 4.97, 19.154], [4.623, 4.478, 22.714], [0.621, 7.971, 24.293], [4.619, 0.975, 22.716], [0.62, 4.47, 24.292], [0.63, 3.985, 15.737], [1.688, 10.102, 17.102], [4.576, 2.73, 24.671], [4.815, 4.224, 13.453], [8.202, 1.864, 15.268], [10.325, 8.291, 20.606], [8.926, 8.048, 19.005], [4.491, 0.805, 20.522], [4.266, 6.635, 14.204], [9.857, 4.32, 20.535], [9.866, 0.985, 22.704], [9.622, 0.364, 15.477], [9.87, 7.979, 22.709], [4.623, 7.97, 22.719], [9.823, 9.734, 24.662], [5.87, 4.48, 24.304], [8.456, 6.234, 23.197], [1.627, 2.213, 16.626], [7.341, 7.982, 22.911], [7.019, 2.731, 24.724], [7.016, 9.732, 24.721], [8.668, 9.775, 21.035], [4.473, 4.559, 20.638], [3.349, 9.728, 21.088], [2.092, 0.97, 22.9], [9.824, 6.228, 24.67], [8.305, 4.476, 19.044], [8.454, 2.735, 23.193], [3.209, 9.721, 23.198], [0.661, 10.019, 20.368], [7.611, 2.586, 18.672], [9.674, 2.731, 16.545], [9.868, 4.482, 22.708], [2.096, 7.969, 22.907], [7.341, 4.487, 22.913], [2.092, 4.47, 22.902], [0.679, 2.775, 20.649], [9.826, 2.73, 24.664], [5.872, 7.978, 24.306], [3.209, 2.722, 23.194], [7.761, 9.615, 17.524], [2.515, 8.961, 16.368], [9.808, 8.37, 16.658], [7.094, 2.397, 16.848], [4.789, 4.306, 17.751], [5.304, 5.718, 13.591], [4.321, 3.309, 16.741], [3.857, 0.832, 18.704], [1.679, 8.525, 15.17], [3.825, 9.677, 15.966], [8.164, 9.85, 12.97], [6.48, 5.78, 14.542], [9.321, 1.22, 18.741], [5.491, 5.56, 17.286], [4.596, 8.011, 20.614], [7.66, 7.073, 17.183], [5.625, 3.662, 18.925], [2.881, 7.798, 17.321], [6.6, 8.715, 14.74], [3.569, 4.831, 18.67], [3.535, 1.244, 16.798], [5.658, 7.282, 15.84], [10.167, 8.828, 14.586], [8.544, 8.303, 17.45]]}, "structure_after_r2SCAN": {"cell_angstrom": [10.5, 10.5, 30.0], "elements": "Si O O O O Si O Si O O O O O O O O Si O O O O Si Si O Si Si Si Si O O O O O O O O O Si O O O Si Si O O O Si O Si Si Si Si O O Si O O O O O O O Si Si O O Si Si O Si O O Hf O O O Hf O O Hf O Hf Hf Hf O O O Hf Hf Hf O O O O O O O O O O O Hf O Hf Hf O O O Hf Hf O Hf O Hf O O O O O Hf Hf O O O O O Hf O O O O Hf Hf O Hf O O O O O O O Hf Hf O P O O P P O O O O O O O O Lu O O O O O Lu Lu Lu P", "tags": "111110011001101000000000011101110111111111001001100110110110101100000001212111111121211212121212122122221121111111212222212221112212211122221222111111111111111111111111", "positions_angstrom": [[1.627, 9.42, 11.506], [5.637, 6.11, 12.092], [0.844, 7.423, 19.633], [2.13, 7.912, 11.267], [4.084, 0.153, 10.426], [8.188, 0.898, 6.919], [1.486, 5.811, 5.27], [4.128, 0.293, 12.037], [2.536, 5.262, 12.035], [5.612, 6.841, 7.267], [10.018, 4.666, 8.53], [8.857, 3.264, 10.913], [1.546, 3.715, 13.958], [2.063, 1.444, 7.89], [8.813, 9.209, 10.437], [3.98, 1.221, 5.942], [5.26, 0.381, 6.512], [0.76, 6.857, 7.586], [5.217, 0.581, 8.113], [10.128, 4.132, 6.023], [8.543, 2.496, 7.246], [6.962, 6.324, 8.065], [1.515, 7.2, 6.18], [6.756, 0.891, 6.107], [4.861, 9.972, 9.221], [2.513, 6.392, 10.877], [10.164, 2.335, 10.821], [6.636, 9.926, 13.712], [9.312, 0.175, 5.945], [3.96, 6.4, 10.14], [8.04, 5.013, 12.674], [4.824, 3.987, 10.784], [3.102, 7.544, 6.393], [0.183, 9.315, 12.335], [5.398, 10.012, 12.637], [2.681, 10.185, 12.484], [6.261, 9.399, 9.829], [1.266, 4.331, 12.504], [1.4, 10.276, 10.137], [10.472, 1.813, 9.313], [6.426, 5.667, 9.475], [5.071, 3.177, 12.169], [1.259, 4.335, 5.984], [4.125, 8.691, 8.528], [1.423, 5.819, 9.857], [7.865, 5.227, 7.2], [2.407, 1.551, 6.26], [9.71, 0.987, 11.599], [9.286, 5.718, 13.489], [0.943, 5.465, 8.407], [9.067, 4.085, 7.279], [7.736, 9.162, 9.222], [6.616, 2.763, 12.141], [0.387, 9.993, 7.809], [9.248, 9.974, 11.78], [0.041, 5.373, 12.481], [1.448, 0.438, 5.564], [6.63, 0.805, 14.534], [4.153, 1.877, 12.394], [7.754, 7.709, 8.498], [0.951, 3.089, 11.454], [8.077, 10.421, 8.264], [8.073, 3.446, 12.331], [5.253, 5.544, 10.58], [0.643, 8.482, 5.627], [5.111, 9.277, 6.188], [0.287, 9.986, 6.186], [4.492, 8.036, 7.071], [2.027, 2.975, 5.526], [0.948, 0.635, 8.811], [1.867, 4.512, 7.487], [8.742, 2.67, 13.573], [8.114, 9.783, 23.122], [5.912, 8.024, 19.115], [4.233, 9.776, 24.609], [6.245, 1.152, 19.448], [9.848, 1.2, 20.617], [5.514, 9.766, 20.901], [8.259, 2.721, 20.878], [1.692, 6.064, 18.44], [9.155, 7.285, 13.678], [0.051, 1.072, 17.086], [0.279, 1.021, 24.22], [6.917, 9.763, 19.556], [6.999, 1.034, 22.839], [5.752, 5.83, 20.512], [9.614, 4.991, 14.889], [5.531, 1.029, 24.233], [7.157, 6.324, 19.248], [2.871, 6.267, 23.128], [3.496, 2.74, 20.99], [1.424, 9.769, 24.647], [3.04, 6.174, 20.909], [4.234, 6.27, 24.61], [8.545, 6.323, 20.856], [1.426, 6.266, 24.647], [1.354, 5.51, 16.628], [6.679, 6.282, 24.661], [1.429, 2.768, 24.646], [0.345, 4.855, 19.119], [4.284, 4.526, 22.645], [0.282, 8.02, 24.224], [4.28, 1.024, 22.648], [0.281, 4.519, 24.223], [0.618, 4.0, 15.681], [1.598, 10.121, 17.025], [4.236, 2.778, 24.602], [4.795, 4.195, 13.429], [8.147, 1.851, 15.254], [9.975, 8.328, 20.555], [8.579, 8.103, 18.966], [4.229, 0.856, 20.46], [4.169, 6.602, 14.142], [9.566, 4.367, 20.481], [9.526, 1.033, 22.636], [9.556, 0.35, 15.506], [9.531, 8.028, 22.64], [4.284, 8.019, 22.65], [9.484, 9.783, 24.594], [5.53, 4.529, 24.235], [8.117, 6.282, 23.128], [1.591, 2.222, 16.569], [7.002, 8.031, 22.843], [6.679, 2.78, 24.655], [6.676, 9.78, 24.652], [8.336, 9.835, 20.972], [4.21, 4.584, 20.576], [3.027, 9.812, 21.009], [1.753, 1.019, 22.832], [9.485, 6.277, 24.601], [8.068, 4.518, 18.955], [8.115, 2.783, 23.124], [2.87, 9.77, 23.13], [0.33, 10.042, 20.239], [7.386, 2.602, 18.661], [9.654, 2.746, 16.431], [9.528, 4.531, 22.639], [1.757, 8.018, 22.838], [7.001, 4.536, 22.844], [1.753, 4.518, 22.833], [0.367, 2.804, 20.745], [9.487, 2.779, 24.596], [5.532, 8.026, 24.237], [2.869, 2.771, 23.125], [7.499, 9.656, 17.437], [2.4, 8.892, 16.439], [9.593, 8.375, 16.669], [7.019, 2.428, 16.799], [4.628, 4.305, 17.721], [5.249, 5.7, 13.577], [4.214, 3.325, 16.673], [3.637, 0.871, 18.626], [1.603, 8.399, 15.236], [3.78, 9.489, 16.048], [8.15, 9.851, 12.957], [6.391, 5.787, 14.56], [9.153, 1.337, 18.656], [5.38, 5.562, 17.322], [4.207, 8.075, 20.5], [7.427, 7.112, 17.104], [5.416, 3.631, 18.907], [2.676, 7.808, 17.505], [6.535, 8.682, 14.678], [3.386, 4.819, 18.592], [3.46, 1.22, 16.691], [5.484, 7.336, 15.813], [10.095, 8.812, 14.612], [8.287, 8.35, 17.393]]}, "run_times": ["melt and quench of 2 cells with the learned potential PET-MAD, 64 runs (168 atoms): 2,691 to 5,800 s each on 4 vCPUs (AMD EPYC, Intel Xeon).", "r²SCAN relaxation, 128 runs (168 atoms): 142 to 1,393 s each on 16 vCPUs (AMD EPYC, Intel Xeon).", "HSE06 single point, 4 runs (168 atoms): 432 to 876 s each on 16 vCPUs (AMD EPYC, Intel Xeon)."]}